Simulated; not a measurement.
{"subject": "Diffusion of one Au adatom at a B step (with a triangular microfacet) of Zn(0001)", "series": ["Adatoms at a B step (with a triangular microfacet) of Zn(0001), in which the adatom changes", "Au adatoms at a B step (with a triangular microfacet) of metals' close-packed faces, in which the substrate's metal changes"], "substrate": "The cell has Zn₁₀₈ and one adatom, in 7.78 × 18.63 Å at 90°, and is 25.9 Å high. It was cut from the hcp crystal (a = 2.594 Å in r²SCAN+rVV10, and r²SCAN+rVV10's c/a of 1.881), with close-packed rows along x, and its lowest 54 atoms are held. The slab is the vicinal (1 0 -1 8) face, whose straight steps have no kinks and lie only four or five rows apart. The clean slab was relaxed in each semilocal method, also from one random shake, which found nothing lower by over 0.02 eV. No other reconstruction was tried, whatever the real face does.", "method": {"r²SCAN+rVV10": "Plane-wave PAW in the DFT code, with a cutoff of 450 eV (the middle of a smooth one), 4 × 2 k-points shifted off Γ, Gaussian smearing of 0.15 eV extrapolated to zero, and a dipole correction. Sites and saddles were run without spin, unless a test of each found a lower magnetic state. Each site and saddle is converged to 0.03 eV/Å on DFT's own forces, and each saddle's DFT curvature along its path is negative or nearly zero, unless a doubt says otherwise. Forces had an SCF tolerance of 1e-6 eV an atom, which is looser than the default. Each energy had the default, and the program's search for lower electronic states.", "PBEsol": "Converged in the same way at its own lattice constant (+0.1%), with a cutoff of 420 eV. Its points began at r²SCAN+rVV10's, and it had no search of its own for other sites or paths.", "RPBE": "Converged in the same way at its own lattice constant (+3.2%), with a cutoff of 420 eV. Its points began at r²SCAN+rVV10's, and it had no search of its own for other sites or paths.", "search": "The learned potential PET-MAD-S v1.6.0 and then PET-OMAD-S v1.0.0, corrected to this case's 45 r²SCAN+rVV10 points, proposed the structures. From 18 unlike places it found 6 sites and traced 4 paths between sites, and 2 exchanges with one surface atom, of which DFT followed the lowest if it came within about 0.6 eV of the hops. Every energy here is DFT's, but which sites a saddle joins, and the stability of each point in other directions, rest on that corrected potential.", "left_out": "The energies have no zero-point or thermal part, and no spin–orbit coupling. The cell is neutral, and the surface has no defects but those named."}, "known_errors": ["Against 5 measured barriers along steps, r²SCAN+rVV10's median error is 35% (0.27 eV), and against 10 measured Ehrlich–Schwoebel barriers it is 0.15 eV (120% of their mean size), with 0.68 eV the worst. PBEsol's are 39% and 136%, and RPBE's 30% and 98%. Always guessing the median measured value would err by 18% and 0.05 eV (44%), so both miss our marks. It was noticed afterwards that one measured descent probably counts from a trap at the step's brink. Counted so, r²SCAN+rVV10's median error falls to 0.10 eV (85%), which still misses. Real steps have kinks, at which descent can be easier. On flat faces, mostly of metals, r²SCAN+rVV10's barriers have a median error of 26% against 87 measurements, which misses our mark of 20%.", "Against 26 measured adsorption energies of metal atoms, nearly all on metals, r²SCAN+rVV10's median error is 26% (0.53 eV; always guessing the measured median gives 15%), and it binds too strongly in 21. That misses our mark of 10%.", "A harder search from other starts, begun on another potential, was made for 7 random cases of this sort (1 slower one had not ended, and may do worse). It changed none of 27 barriers by over 0.03 eV, and 1 more had a value in only one of the searches. Rearranged structures are only met by chance, and it met one over 0.1 eV below the usual search's lowest in none of those cases.", "In 4 random cases at steps, one more layer with a finer k-mesh and more vacuum changed barriers by a mean of 0.02 eV (4% of their mean size) and at most 0.05 eV, and adsorption energies by a mean of 0.01 eV (1% or less of their mean size) and at most 0.01 eV. It changed one case's Ehrlich–Schwoebel barriers by more, from +0.09 to -0.06 eV by a hop, and from -0.07 to -0.16 by exchange. Wider terraces weren't tried. "], "meanings": "An adsorption energy is from the clean slab and the free atom, and is negative where the atom binds. The terrace's hop runs along the step, between the first and second rows behind the edge's own. A barrier for descending counts from the lowest site at the brink, or from the terrace's if the brink has none. An Ehrlich–Schwoebel barrier is the descent's saddle less that of the terrace's hop. In an exchange the adatom takes the place of an atom of the edge, and pushes it out to the step's foot. Exchange on the terrace and along the foot isn't covered, though on some (100) faces it is the terrace's easier move.", "doubts": ["Some of these results are doubtful; see the notes after them."], "energies_eV": {"barrier for hopping on the terrace": {"RPBE": 0.073}, "barrier for hopping along the step's foot": {"r²SCAN+rVV10": 0.369, "PBEsol": 0.372, "RPBE": 0.346}, "barrier for descending by a hop": {"r²SCAN+rVV10": 0.057, "PBEsol": 0.09, "RPBE": 0.053}, "Ehrlich–Schwoebel barrier, by a hop": {"r²SCAN+rVV10": -0.179, "PBEsol": -0.134, "RPBE": -0.195}, "barrier for descending by exchange": {"r²SCAN+rVV10": 0.029, "PBEsol": 0.018, "RPBE": 0.071}, "Ehrlich–Schwoebel barrier, by exchange": {"r²SCAN+rVV10": -0.207, "PBEsol": -0.206, "RPBE": -0.177}, "adsorption energy at the step's foot": {"r²SCAN+rVV10": -3.746, "PBEsol": -3.716, "RPBE": -2.629}, "adsorption energy in the rearranged structure": {"r²SCAN+rVV10": -3.82}}, "agreement_between_methods": ["The barrier for hopping along the step's foot spans 0.026 eV among these 3 methods, or 7% of their mean size.", "The adsorption energy at the step's foot spans 1.117 eV among these 3 methods, or 33% of their mean size.", "Of descent by a hop and descent by exchange, descent by exchange is lower in r²SCAN+rVV10 and PBEsol, while the two lie within 0.02 eV in RPBE.", "They agree on the sign of each energy that more than one of them gives."], "rates_per_second": {"about": "At 25, 100, 250 and 400 °C, for crossing one copy of that saddle from the site that its barrier counts from, by transition-state theory with no tunnelling or recrossing. Every method takes r²SCAN+rVV10's prefactors, which treat the adatom alone, on a held slab, as a quantum harmonic oscillator. The prefactors haven't been checked against measurements, and an error of 0.1 eV in a barrier changes a rate 49-fold at 25 °C and 5.6-fold at 400 °C.", "hopping on the terrace": {"prefactor": "1.3e12, 1.3e12, 1.3e12, 1.3e12 (from vibrations of 1.6, 1.6 and 3.2 THz at the site, and 2.0 and 3.1 THz across the saddle)", "note": "The barrier is under 3 kT from 25 °C in r²SCAN+rVV10, PBEsol and RPBE. The motion is then no longer by separate hops, and the rate is only a scale.", "r²SCAN+rVV10": "3.6e11, 4.6e11, 6.2e11, 7.3e11", "PBEsol": "4.7e11, 5.7e11, 7.2e11, 8.2e11", "RPBE": "7.5e10, 1.3e11, 2.5e11, 3.7e11", "fastest_over_slowest": "6.2, 4.3, 2.8, 2.2"}, "hopping along the step's foot": {"prefactor": "1.8e12, 1.8e12, 1.8e12, 1.8e12 (from vibrations of 2.0, 2.5 and 3.2 THz at the site, and 2.5 and 3.7 THz across the saddle)", "r²SCAN+rVV10": "1.0e6, 1.9e7, 5.0e8, 3.1e9", "PBEsol": "9.3e5, 1.7e7, 4.7e8, 2.9e9", "RPBE": "2.5e6, 3.8e7, 8.3e8, 4.6e9", "fastest_over_slowest": "2.8, 2.2, 1.8, 1.6"}, "descending by a hop": {"prefactor": "1.3e12, 1.3e12, 1.3e12, 1.3e12 (from vibrations of 1.5, 2.1 and 3.3 THz at the site, and 2.3 and 3.4 THz across the saddle)", "note": "The barrier is under 3 kT from 25 °C in r²SCAN+rVV10 and RPBE, and from 100 °C in PBEsol. The motion is then no longer by separate hops, and the rate is only a scale.", "r²SCAN+rVV10": "1.4e11, 2.2e11, 3.7e11, 4.9e11", "PBEsol": "4.0e10, 8.0e10, 1.8e11, 2.8e11", "RPBE": "1.7e11, 2.5e11, 4.1e11, 5.3e11", "fastest_over_slowest": "4.2, 3.2, 2.3, 1.9"}, "descending by exchange": {"prefactor": "1.3e12, 1.3e12, 1.3e12, 1.3e12 (assumed to be that for hopping on the terrace, so these rates may be tenfold off or more)", "note": "The barrier is under 3 kT from 25 °C in r²SCAN+rVV10, PBEsol and RPBE. The motion is then no longer by separate hops, and the rate is only a scale.", "r²SCAN+rVV10": "4.2e11, 5.2e11, 6.8e11, 7.8e11", "PBEsol": "6.4e11, 7.4e11, 8.6e11, 9.4e11", "RPBE": "8.1e10, 1.4e11, 2.7e11, 3.8e11", "fastest_over_slowest": "7.9, 5.2, 3.2, 2.5"}}, "sites_and_saddles_in_r²SCAN+rVV10": {"terrace site": {"nearest_neighbours_A": "2 Zn at 2.53, 1 Zn at 2.54", "distance_beyond_the_edge's_row_A": -2.86, "height_over_the_edge's_row_A": 2.13, "most_displaced_atom_of_the_slab": "Zn, by 0.12 Å", "adatom's_Bader_charge_e": -0.47, "adatom's_Hirshfeld_moment_muB": 0.0, "change_in_the_work_function_eV": 0.04, "atoms_around_the_adatom_A": "Au 0.00 0.00 0.00; Zn -1.38 1.22 -1.73; Zn 1.37 1.22 -1.73; Zn 0.00 -1.08 -2.29; Zn 2.61 -1.00 -2.33; Zn -2.61 -1.00 -2.33; Zn 0.00 3.42 -1.29"}, "saddle on the terrace": {"nearest_neighbours_A": "1 Zn at 2.48, 1 Zn at 2.49, 1 Zn at 2.66, 1 Zn at 2.95", "distance_beyond_the_edge's_row_A": -3.34, "height_over_the_edge's_row_A": 2.01, "most_displaced_atom_of_the_slab": "Zn, by 0.27 Å", "adatom's_Bader_charge_e": -0.48, "adatom's_Hirshfeld_moment_muB": 0.0, "change_in_the_work_function_eV": 0.02, "adatom's_rough_share_of_the_motion_along_the_path": 0.72, "atoms_around_the_adatom_A": "Au 0.00 0.00 0.00; Zn -0.54 1.80 -1.62; Zn 0.93 -0.64 -2.22; Zn -1.77 -0.60 -1.89; Zn 2.10 1.56 -1.37; Zn -3.10 1.62 -1.53; Zn -0.45 -2.73 -2.64; Zn 3.46 -0.57 -2.06; Zn 0.84 3.86 -1.05"}, "site at the brink": {"energy_over_the_terrace_site_eV": -0.203, "nearest_neighbours_A": "2 Zn at 2.47, 1 Zn at 2.57", "distance_beyond_the_edge's_row_A": -0.33, "height_over_the_edge's_row_A": 1.84, "most_displaced_atom_of_the_slab": "Zn, by 0.26 Å", "adatom's_Bader_charge_e": -0.48, "adatom's_Hirshfeld_moment_muB": 0.0, "change_in_the_work_function_eV": -0.04, "atoms_around_the_adatom_A": "Au 0.00 0.00 0.00; Zn -1.46 1.00 -1.73; Zn 1.46 1.00 -1.73; Zn 0.00 -1.42 -2.14; Zn 2.60 -1.35 -2.20; Zn -2.60 -1.36 -2.20"}, "saddle of the descent by a hop": {"energy_over_the_terrace_site_eV": -0.146, "nearest_neighbours_A": "2 Zn at 2.44", "distance_beyond_the_edge's_row_A": 0.41, "height_over_the_edge's_row_A": 1.84, "most_displaced_atom_of_the_slab": "Zn, by 0.19 Å", "adatom's_Bader_charge_e": -0.44, "adatom's_Hirshfeld_moment_muB": 0.0, "change_in_the_work_function_eV": -0.01, "adatom's_rough_share_of_the_motion_along_the_path": 0.85, "atoms_around_the_adatom_A": "Au 0.00 0.00 0.00; Zn 1.44 0.18 -1.96; Zn -1.44 0.18 -1.96; Zn 0.00 -2.07 -2.29; Zn 2.60 -2.09 -2.38; Zn -2.60 -2.09 -2.38; Zn 0.00 1.48 -3.86"}, "saddle of the descent by exchange": {"energy_over_the_terrace_site_eV": -0.174, "nearest_neighbours_A": "1 Zn at 2.44, 1 Zn at 2.50, 1 Zn at 2.51", "distance_beyond_the_edge's_row_A": -0.48, "height_over_the_edge's_row_A": 1.68, "most_displaced_atom_of_the_slab": "Zn, by 0.64 Å", "adatom's_Bader_charge_e": -0.5, "adatom's_Hirshfeld_moment_muB": 0.0, "change_in_the_work_function_eV": -0.04, "adatom's_rough_share_of_the_motion_along_the_path": 0.38, "atoms_around_the_adatom_A": "Au 0.00 0.00 0.00; Zn -1.23 1.50 -1.48; Zn 1.71 1.04 -1.49; Zn 0.35 -1.36 -2.08; Zn -2.26 -1.22 -1.94; Zn 2.93 -1.26 -2.00; Zn -3.61 0.95 -1.54; Zn -1.00 0.06 -4.00; Zn 0.30 2.29 -3.44"}, "site at the step's foot": {"nearest_neighbours_A": "2 Zn at 2.52, 1 Zn at 2.57, 1 Zn at 2.61, 1 Zn at 2.62", "distance_beyond_the_edge's_row_A": 1.99, "height_over_the_edge's_row_A": -0.31, "most_displaced_atom_of_the_slab": "Zn, by 0.45 Å", "adatom's_Bader_charge_e": -0.61, "adatom's_Hirshfeld_moment_muB": 0.0, "change_in_the_work_function_eV": 0.04, "atoms_around_the_adatom_A": "Au 0.00 0.00 0.00; Zn 1.35 -2.13 0.00; Zn -1.36 -2.12 -0.01; Zn -0.01 -0.64 -2.49; Zn 1.33 1.57 -1.62; Zn -1.34 1.57 -1.61; Zn 2.58 -0.66 -1.99; Zn -2.60 -0.66 -2.00; Zn -0.01 3.65 -0.99; Zn 1.30 -2.83 -2.79; Zn -1.31 -2.83 -2.79"}, "saddle along the step's foot": {"energy_over_the_terrace_site_eV": -0.679, "nearest_neighbours_A": "1 Zn at 2.41, 1 Zn at 2.54, 2 Zn at 2.61", "distance_beyond_the_edge's_row_A": 1.71, "height_over_the_edge's_row_A": -0.36, "most_displaced_atom_of_the_slab": "Zn, by 0.91 Å, with its neighbours 1 Au at 2.41, 2 Zn at 2.45, 2 Zn at 2.64 Å", "adatom's_Bader_charge_e": -0.62, "adatom's_Hirshfeld_moment_muB": 0.0, "change_in_the_work_function_eV": -0.01, "adatom's_rough_share_of_the_motion_along_the_path": 0.73, "atoms_around_the_adatom_A": "Au 0.00 0.00 0.00; Zn 0.00 -2.34 0.59; Zn 0.00 1.93 -1.65; Zn 1.36 -0.35 -2.20; Zn -1.36 -0.35 -2.20; Zn 2.48 -1.71 -0.03; Zn -2.48 -1.71 -0.03; Zn -2.59 1.79 -1.42; Zn 2.59 1.79 -1.42; Zn 0.00 -2.56 -2.62"}, "rearranged structure": {"energy_over_the_terrace_site_eV": -1.122, "nearest_neighbours_A": "1 Zn at 2.54, 1 Zn at 2.59, 2 Zn at 2.60, 1 Zn at 2.65, 1 Zn at 2.70, 1 Zn at 2.75, 1 Zn at 3.05", "distance_beyond_the_edge's_row_A": -0.07, "height_over_the_edge's_row_A": 0.08, "most_displaced_atom_of_the_slab": "Zn, by 2.48 Å, with its neighbours 1 Zn at 2.52, 1 Au at 2.54, 1 Zn at 2.57, 1 Zn at 2.60, 1 Zn at 2.61 Å", "adatom's_Bader_charge_e": -0.76, "adatom's_Hirshfeld_moment_muB": 0.0, "change_in_the_work_function_eV": 0.01, "atoms_around_the_adatom_A": "Au 0.00 0.00 0.00; Zn 1.37 2.13 0.17; Zn -1.32 -2.19 -0.40; Zn -2.60 0.03 0.02; Zn 1.32 -2.20 -0.41; Zn 2.65 -0.04 0.14; Zn -1.33 1.46 -1.85; Zn -0.03 -0.75 -2.65; Zn 1.29 1.47 -2.34; Zn 2.59 -0.73 -2.63; Zn -2.62 -0.72 -2.69; Zn -0.03 3.63 -1.44"}}, "clean_surface": {"work_function_eV": {"r²SCAN+rVV10": 4.28, "PBEsol": 4.26, "RPBE": 3.95}}, "free_atom": {"moment_muB": {"r²SCAN+rVV10": 1.0, "PBEsol": 1.0, "RPBE": 1.0}}, "notes_on_the_results": {"doubts": ["The search met a structure in which the atom has gone beneath the surface, or displaced or reacted with its atoms, and which is 0.07 eV lower in r²SCAN+rVV10. So any barriers are those of a metastable adatom. In r²SCAN+rVV10 that structure is the exchange's end."]}, "run_times": ["r²SCAN+rVV10 relaxation of a bulk metal in the DFT code (2 atoms): 10 s on 8 vCPUs (AMD EPYC).", "r²SCAN+rVV10 relaxation of a clean slab (108 atoms): 412 s on 16 vCPUs (AMD EPYC).", "search for sites and paths on the learned potential PET-MAD-S v1.6.0 (109 atoms): 1,361 s on 8 vCPUs (Intel Xeon).", "r²SCAN+rVV10 single points that steer the search in the DFT code, 8 runs (109 atoms): 11 to 28 s each on one H100.", "search for sites and paths on the learned potential PET-OMAD-S v1.0.0, corrected to the DFT points so far (109 atoms): 236 s on 16 vCPUs (Intel Xeon).", "search for sites and paths on the learned potential PET-OMAD-S v1.0.0, corrected to the DFT points so far, 3 runs (109 atoms): 193 to 369 s each on 8 vCPUs (AMD EPYC, Intel Xeon).", "r²SCAN+rVV10 points that settle a minimum, and its search for lower states, in the DFT code, 6 runs (109 atoms): 32 to 49 s each on one H100.", "r²SCAN+rVV10 points that settle a saddle, and its search for lower states, in the DFT code, 4 runs (109 atoms): 40 to 43 s each on one H100.", "r²SCAN+rVV10 single point of a clean slab, with the search for lower states, in the DFT code (108 atoms): 334 s on 16 vCPUs (AMD EPYC).", "r²SCAN+rVV10 states of a free atom in the DFT code (1 atoms): 21 s on 8 vCPUs (AMD EPYC).", "r²SCAN+rVV10 single points for the adatom's vibrations in the DFT code, 6 runs (109 atoms): 26 to 30 s each on one H100.", "PBEsol relaxation of a bulk metal in the DFT code (2 atoms): 8 s on 8 vCPUs (AMD EPYC).", "PBEsol relaxation of a clean slab, 2 runs (108 atoms): 30 to 215 s each on 16 vCPUs (AMD EPYC).", "PBEsol single point of a clean slab, with the search for lower states, in the DFT code (108 atoms): 244 s on 16 vCPUs (AMD EPYC).", "PBEsol states of a free atom in the DFT code (1 atoms): 10 s on 8 vCPUs (AMD EPYC).", "PBEsol points that settle a minimum, and its search for lower states, in the DFT code, 3 runs (109 atoms): 24 to 33 s each on one H100.", "PBEsol points that settle a saddle, and its search for lower states, in the DFT code, 4 runs (109 atoms): 31 to 58 s each on one H100.", "RPBE relaxation of a bulk metal in the DFT code (2 atoms): 8 s on 8 vCPUs (AMD EPYC).", "RPBE relaxation of a clean slab, 2 runs (108 atoms): 67 to 287 s each on 16 vCPUs (AMD EPYC).", "RPBE single point of a clean slab, with the search for lower states, in the DFT code (108 atoms): 259 s on 16 vCPUs (AMD EPYC).", "RPBE states of a free atom in the DFT code (1 atoms): 9 s on 8 vCPUs (AMD EPYC).", "RPBE points that settle a minimum, and its search for lower states, in the DFT code, 3 runs (109 atoms): 31 to 34 s each on one H100.", "RPBE points that settle a saddle, and its search for lower states, in the DFT code, 4 runs (109 atoms): 28 to 45 s each on one H100."]}